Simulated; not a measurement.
{"formula": "Sr3Pd2Au2Ge4", "space_group": "Immm", "property": "Mössbauer parameters", "of": {"nucleus": "197Au"}, "method": {"name": "r²SCAN", "program": "dft", "known_error": "Those of linear gold(I) were 11 to 38% too small, and those of square-planar gold(III) up to 1.9 mm/s off, most of all where the measured one is near zero."}, "notes": ["Spin–orbit coupling is left out, which can move the gradients at and beside Au. In our tests it moved some heavy elements' by next to nothing, and Bi's in Bi₂Se₃ by over half.", "The line was fitted to shifts from −1.47 to +2.45 mm/s, so one outside that range may be further off."], "values": {"sites": {"Au": {"isomer_shift_mm_per_s": null, "quadrupole_splitting_mm_per_s": 3.86, "Vzz_1e21_V_per_m2": 35.9, "asymmetry": 0.29, "Vzz_axis": "along b"}}}, "structure": {"cell": {"a": 4.474, "b": 4.487, "c": 24.914}, "sites": [["Sr", "2a", 0, 0, 0], ["Sr", "4j", 0.5, 0, 0.1487], ["Pd", "4i", 0, 0, 0.2488], ["Au", "4j", 0.5, 0, 0.4005], ["Ge", "4i", 0, 0, 0.4504], ["Ge", "4j", 0.5, 0, 0.2967]], "relaxed_in": "r²SCAN", "starting_structure": "a calculated one from the Open Quantum Materials Database"}, "ground_state": {"method": "r²SCAN", "program": "dft", "energy_above_hull_meV_per_atom": 0, "magnetic_order": "none"}, "notes_on_the_results": {"notes": ["The parameters are for atoms at rest. Velocities are for the γ ray of 77.3 keV. The splitting has the sign of eQVzz, for the ground level's tabulated quadrupole moment Q of +547 mb (Stone, IAEA, INDC(NDS)-0833, 2021).", "At Au the isomer shift comes out as +4.41 mm/s.", "By Löwdin's projections in the DFT code, Au's d orbitals hold 9.60 electrons, and dxy + dx²−y² − (dxz + dyz)/2 − dz² is −0.06, with z along the axis of Vzz. These counts move charge from anions to cations, so they compare only between sites with like neighbours, and to about 0.03 electron. A positive imbalance makes Vzz more positive, but uneven p orbitals, which aren't counted, often outweigh it.", "The isomer shift is against a source in Pt, from the density at the nucleus by a straight line that is fitted to the measured shifts of 12 sites. It misses those by nearly a fifth of their range, so the shift isn't given as a value."]}, "run_times": {"this_property": ["r²SCAN single point with electric field gradients (11 atoms, 800 k-points): 93 s on 4 vCPUs (Intel Xeon).", "r²SCAN single point with electric field gradients on a coarser k-mesh as a check (11 atoms, 432 k-points): 45 s on 4 vCPUs (Intel Xeon).", "r²SCAN single point (11 atoms, 432 k-points): 20 s on 16 vCPUs (AMD EPYC).", "Together these used 15 vCPU-minutes."]}}